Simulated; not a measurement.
{"formula": "Li4Pu3ZrSe8", "space_group": "R-3m", "property": "band gap", "method": {"name": "HSE06, without phonons or spin–orbit coupling", "program": "dft"}, "notes": ["HSE06 exaggerates a metal's splitting of the spins, and can make a half-metal of one that really has no such gap, or no moments.", "The calculation keeps the crystal's symmetry, so it could miss a gap that needs orbitals or charges to order, or atoms to pair.", "The remaining notes are on the crystal's structure and ground state.", "A partly filled 5f shell has several states in r²SCAN, and a calculation can end in one that is up to 0.1 eV per atom above the lowest, with another gap and another ranking of the magnetic orders. In our tests, r²SCAN's volumes for metals with moments on plutonium ran from 6% too small to 10% too large.", "The ground state's moments on plutonium are the spins alone, without the orbital moments that spin–orbit coupling brings. The real moments on plutonium, and their order, may be quite different, and in many such metals they vanish.", "DFT can miss strong correlation in the 5f bands of plutonium, so the real states at the Fermi level may be quite different.", "r²SCAN can give a metal moments that are too large, or that the real one lacks, and can choose the wrong order."], "caution": "Some of these results are doubtful; see the notes after them.", "values": {"band_gap_eV": 0.0, "gap_of_one_spin_eV": 2.73}, "structure": {"cell": {"a": 8.173, "c": 19.452}, "sites": [["Li", "3a", 0, 0, 0], ["Li", "9e", 0.5, 0, 0], ["Pu", "9d", 0.5, 0, 0.5], ["Zr", "3b", 0, 0, 0.5], ["Se", "6c", 0, 0, 0.2537], ["Se", "18h", 0.1575, 0.8425, 0.5836]], "relaxed_in": "r²SCAN", "starting_structure": "a calculated one from the Alexandria database"}, "ground_state": {"method": "r²SCAN", "program": "dft", "energy_above_hull_meV_per_atom": 28, "band_gap_eV": 0.0, "band_gap_with_spin_orbit_eV": 0.0, "magnetic_order": "ferromagnetic"}, "notes_on_the_results": {"notes": ["The bands touch, cross or nearly do, so any gap is under 0.05 eV.", "The band edges aren't followed once the gap has closed, so how far the bands overlap or have crossed is unknown.", "It is a half-metal in HSE06: the minority spin has a gap of 2.73 eV, with the Fermi level about 2.2 eV above the gap's lower edge.", "In r²SCAN it is a half-metal too."], "on_the_method": {"known_error": "In our tests HSE06 and r²SCAN disagreed on which magnets are half-metals, as on Co₂MnSi and Co₂FeSi, and we have no test of one spin's gap against measurement."}}, "run_times": {"this_property": ["HSE06 single point with band energies (16 atoms, 50 k-points, bands at 6 k-points, spin-polarised): 15 min on 16 vCPUs (Intel Xeon).", "HSE06 single point with band energies (16 atoms, 50 k-points, bands at 6 k-points, spin-polarised): 8.1 min on 32 vCPUs (Intel Xeon).", "PBEsol+U single point, 4 runs (16 atoms, 9 k-points, spin-polarised): 11 s to 2.6 min each on 4 vCPUs (Intel Xeon), summing to 3.9 min.", "PBEsol+U search for the lowest filling of the orbitals (16 atoms, 9 k-points, spin-polarised, light settings): 2.1 min on 4 vCPUs (Intel Xeon).", "Together these used 8.7 vCPU-hours."]}}